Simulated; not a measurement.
{"formula": "ZnInAlSe4", "space_group": "I-4", "property": "electronic permittivity and Born charges", "method": {"name": "HSE06 perturbation theory, with the ions held, on the structure from r²SCAN+rVV10", "program": "dft", "known_error": "In our tests of HSE06 on 19 crystals without moments, the electronic permittivity was typically 2% from the measured one, and at worst 35% too low."}, "notes": ["The indices and the reflectance, at normal incidence, hold well below the gap and above the vibrations, and the polarisability is by Clausius and Mossotti's relation. A single permittivity is a mean over directions, and the single index and the reflectance follow from the mean electronic permittivity. The principal indices are listed lowest first, and the birefringence is their spread.", "Tensors have x along a and y in the plane of a and b, and a Born tensor is that of the atom at its site's listed position, with a row for each direction of the field.", "The structure's stability wasn't tested in HSE06.", "The remaining notes are on the crystal's structure and ground state.", "The gap in r²SCAN+rVV10 is typically 20 to 30% too narrow, by our tests."], "caution": "Some of these results are doubtful; see the notes after them.", "structure": {"cell": {"a": 5.557, "c": 11.404}, "sites": [["Zn", "2a", 0, 0, 0], ["In", "2c", 0, 0.5, 0.25], ["Al", "2b", 0, 0, 0.5], ["Se", "8g", 0.2195, 0.2703, 0.6249]], "relaxed_in": "r²SCAN+rVV10", "starting_structure": "a calculated one from the Open Quantum Materials Database"}, "values": {"electronic_permittivity": 6.14, "refractive_index": 2.48, "principal_refractive_indices": [2.473, 2.48, 2.48], "birefringence": 0.007, "reflectance_below_the_gap": 0.181, "electronic_polarisability_Å3_per_formula_unit": 26.5, "electronic_permittivity_tensor": [[6.15, 0, 0], [0, 6.15, 0], [0, 0, 6.12]], "born_charges_e": [{"site": "Zn", "mean": 2.05, "tensor": [[2.18, -0.43, 0], [0.43, 2.18, 0], [0, 0, 1.8]]}, {"site": "In", "mean": 2.81, "tensor": [[2.57, -0.03, 0], [0.03, 2.57, 0], [0, 0, 3.29]]}, {"site": "Al", "mean": 2.47, "tensor": [[2.52, 0.74, 0], [-0.74, 2.52, 0], [0, 0, 2.36]]}, {"site": "Se", "mean": -1.83, "tensor": [[-1.9, -0.52, -0.54], [-0.38, -1.73, 0.34], [-0.33, 0.19, -1.86]]}]}, "ground_state": {"method": "r²SCAN+rVV10", "program": "dft", "energy_above_hull_meV_per_atom": 2, "magnetic_order": "none"}, "notes_on_the_results": {"notes": ["Those differ slightly, which adds to the error of any difference between the runs, and can by itself fail a check.", "The field's first k-mesh was too coarse, so HSE06's response is from a finer one."]}, "run_times": {"this_property": ["HSE06 single point (7 atoms, 32 k-points): 11 s on 16 vCPUs (AMD EPYC).", "HSE06 DFPT permittivity and Born charges with their ground state (7 atoms, 32 k-points): 5.6 min on 16 vCPUs (AMD EPYC).", "r²SCAN DFPT permittivity and Born charges with their ground state (7 atoms, 32 k-points): 2.7 min on 4 vCPUs (Intel Xeon).", "r²SCAN DFPT permittivity and Born charges with their ground state (7 atoms, 75 k-points, further k-points of its own for the field's response): 12 s on 16 vCPUs (AMD EPYC).", "HSE06 DFPT permittivity and Born charges with their ground state (7 atoms, 5×5×5 k-mesh, further k-points of its own for the field's response): 1.8 min on 32 vCPUs (Intel Xeon).", "Together these used 2.7 vCPU-hours."]}}